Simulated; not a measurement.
{"formula": "FeCrTeO6", "space_group": "P4_2nm", "property": "band gap and magnetic moments under pressure", "method": {"name": "r²SCAN+U (U = 2.5 eV on Fe and 1 eV on Cr), from cells of slightly less and more volume with the shape and atoms relaxed, at 0 K", "program": "dft", "known_error": "In our tests of r²SCAN on nine mostly stiff crystals without moments, the gap's dE/d ln V was on average 1.0 eV from the measured one and its dE/dP 7 meV per GPa, though a soft crystal's error per GPa can be many times that, and those tests say nothing of a magnet's slopes."}, "notes": ["The slopes leave out spin–orbit coupling, which can change them.", "The remaining notes are on the crystal's structure and ground state.", "In our tests on oxides, the gap in r²SCAN with a U missed measured ones by 0.5 eV on average, and was about as often too wide as too narrow.", "r²SCAN+U can choose the wrong magnetic order, or give one to a crystal that really has none."], "caution": "Some of these results are doubtful; see the notes after them.", "values": {"gap_slope_with_pressure_meV_per_GPa": null, "gap_slope_with_log_volume_eV": null, "least_direct_gap_slope_with_log_volume_eV": -0.77, "log_moment_slope_with_log_volume": 0.17, "hydrostatic_bulk_modulus_GPa": 210}, "structure": {"cell": {"a": 4.592, "c": 9.066}, "sites": [["Fe", "2a", 0, 0, 0], ["Cr", "2a", 0, 0, 0.3295], ["Te", "2a", 0, 0, 0.6645], ["O", "4c", 0.1942, 0.1942, 0.8248], ["O", "4c", 0.202, 0.202, 0.1652], ["O", "4c", 0.1902, 0.1902, 0.5011]], "relaxed_in": "r²SCAN+U (U = 2.5 eV on Fe and 1 eV on Cr)", "starting_structure": "a calculated one from the Materials Project"}, "ground_state": {"method": "r²SCAN+U", "program": "dft", "energy_above_hull_meV_per_atom": 2, "band_gap_eV": 1.67, "band_gap_with_spin_orbit_eV": 1.67, "magnetic_order": "ferrimagnetic"}, "notes_on_the_results": {"notes": ["With 2% less and more volume (steps of 0.02 in ln V), and the shape and atoms relaxed, in the same magnetic order, the pressure changes by +4.40 and −3.99 GPa, which is a bulk modulus of 210 GPa. Each 1% of volume changes a by 0.39% and c by 0.22%.", "The r²SCAN+U gap changes by +13 meV when squeezed and by −21 meV when stretched. Those make no single slope. The squeezed side alone gives a dE/d ln V of −0.64 eV and the stretched side −1.07, and neither counts as a result.", "The least direct gap changes by +13 meV when squeezed and by −18 meV when stretched, so its dE/d ln V is −0.77 eV and its dE/dP is 3.7 meV per GPa.", "The integral of the spin density's size, which is 0.87 μB per atom, changes by −0.34% when squeezed and by +0.35% when stretched, so d ln m/d ln V is 0.17. The net moment doesn't change.", "A slope of under 1 eV in the volume is within the method's error, so even its sign is unsure."]}, "run_times": {"this_property": ["r²SCAN+U relaxation in a fixed cell, 5 runs (18 atoms, 192 k-points, spin-polarised): from 25 s to 46 s (both of those: 2 steps) on 16 vCPUs, summing to 2.9 min.", "r²SCAN+U single point with band energies, 3 runs (18 atoms, 192 k-points, spin-polarised): from 20 s to 21 s (both of those: bands at 31 k-points) on 16 vCPUs (AMD EPYC), summing to 62 s.", "Together these used 63 vCPU-minutes."]}}